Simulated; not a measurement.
{"formula": "SrBiO3", "space_group": "C2/m", "property": "spin–orbit splittings at the band edges", "method": {"name": "r²SCAN with spin–orbit coupling", "program": "dft", "known_error": "In our tests on 11 semiconductors with no atom heavier than tellurium, r²SCAN's split-off energies were typically 5% under the measured ones (in Carrier and Wei, arXiv:cond-mat/0403409), while its gaps are usually too narrow, and its spin splittings have had only one test against measurement (Sakano et al., arXiv:1205.3005)."}, "notes": ["The bands, and so the gap, were made self-consistent with spin–orbit coupling, with no atom moved.", "The crystal has an inversion, which with time reversal keeps every level twofold, so no band's spins are split.", "Coordinates of k are in the reciprocal axes of the conventional cell."], "values": {"r²SCAN_gap_without_the_coupling_eV": 0.61, "r²SCAN_gap_with_the_coupling_eV": 0.54, "valence_top_at": "near k = (0.01, 0.48, −0.5)", "conduction_bottom_at": "zone-boundary point k = (0, 0, 0.5)", "valence_spin_splitting_meV": 0, "valence_spin_splitting_coefficient_α_eV_Å": 0, "conduction_spin_splitting_meV": 0, "conduction_spin_splitting_coefficient_α_eV_Å": 0}, "structure": {"cell": {"a": 10.366, "b": 6.044, "c": 6.062, "beta": 124.71}, "sites": [["Sr", "4i", 0.2475, 0, 0.7265], ["Bi", "2a", 0, 0, 0], ["Bi", "2d", 0, 0.5, 0.5], ["O", "4i", 0.264, 0, 0.1539], ["O", "8j", 0.0637, 0.2569, 0.3272]], "relaxed_in": "r²SCAN", "starting_structure": "a calculated one from the Alexandria database"}, "ground_state": {"method": "r²SCAN", "program": "dft", "energy_above_hull_meV_per_atom": 19, "magnetic_order": "none"}, "notes_on_the_results": {"notes": ["Without the coupling, neither edge is a threefold level that lies clear of the other bands, so no split-off energy is given.", "The remaining notes are on the crystal's structure and ground state.", "The crystal lies 19 meV per atom above another structure of this formula, a measured one (COD 1008815) in space group P2_1/c.", "At its size, the gap in r²SCAN is typically 20 to 40% too narrow, by our tests, and can be under half the real one."]}, "run_times": {"this_property": ["r²SCAN+SOC single point with band energies (10 atoms, 105 k-points, with a search for the band edges over many further k-points): 17 s on 16 vCPUs (Intel Xeon)."]}}